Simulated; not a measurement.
{"material": "amorphous Hf₀.₈La₀.₂O₁.₃₈N₀.₃₅ on 4H-SiC", "family": "amorphous insulators on GaN and silicon carbide", "design": {"channel": "4H-SiC", "host": "Hf", "guest": "La", "share": 0.2, "nitrogen": 0.2}, "what": "one cell of amorphous Hf₀.₈La₀.₂O₁.₃₈N₀.₃₅", "formula": "Hf29La7N13O49", "method": "Quenched from the melt with the learned potential PET-MAD, which also gave the vibrations, and relaxed with its cell in r²SCAN (our DFT code). The gap with vibrations is from one snapshot, so its difference from the gap at rest is noisy. A gap is at Γ. It passes over one filled level for every 20 anions, and up to as many empty ones that are spread over fewer than ten atoms. The optical permittivity is from r²SCAN in VASP.", "check_against_measurements": {"summary": "Barriers for holes were compared with 18 photoemission values from three groups, mostly of simple oxides on GaN. A change of insulator within one group's values was 0.63 eV off, against 1.03 eV for predicting no change, but among the metal oxides alone it was hardly better than predicting no change. Barriers for electrons failed the same check (1.6 eV off, no better than no change), and oxynitrides, the interface's own dipole and the other properties are unchecked.", "properties": {"barrier for holes": {"bar": "missed, with an error in a change of 0.63 eV, where 0.5 was allowed and predicting no change gives 1.03", "least_change_taken_as_resolved": "0.65 eV"}}, "failed": {"barrier for electrons": "an error in a change of 1.63 eV, against a bar of 0.50 and 1.60 for predicting no change"}}, "known_limit": "Against 12 measured cases on GaN and SiC, ten of this method's conduction edges were within about 0.8 eV, as often high as low. MgO's was about 3 eV too low, and that of an oxide of Al and Ti 1.5 eV too high. So a change in the barrier for electrons between insulators was no better than predicting none.", "caveats": ["By our own rule, a cell is partly crystallised if its cations' strongest Bragg peak is over half a perfect crystal's. Glassy ones have 0.15 to 0.4 of it, and some lie between.", "The hybrid's gaps of these glasses can miss those of real films by about 2 eV either way. Silica's is 9.9 eV against a measured 8.9 (Afanas'ev and Stesmans, 2000), and MgO's barriers on GaN are 2.3 eV for holes and 0.1 for electrons, against a measured 1.2 and 2.8 (Supardan and colleagues, 2019)."], "quench_ps": 13.8, "partly_crystallised": false, "density_g_cm3": 8.493, "optical_permittivity_zz": 4.587, "gap_ev": {"r2scan": 3.665, "hse06": 4.524, "dielectric_dependent_pbe0": 5.015, "dielectric_dependent_pbe0_with_vibrations": 4.923}, "cations": {"Hf": {"anions_around": 5.931, "median_bond_angstrom": 2.115}, "La": {"anions_around": 6.714, "median_bond_angstrom": 2.474}}, "largest_force_left_ev_angstrom": 0.038, "structure_from_learned_potential": {"lattice_angstrom": [[11.159, 0.0, 0.0], [0.0, 11.159, 0.0], [0.0, 0.0, 11.159]], "sites_fractional": [["O", 0.5588, 0.4612, 0.1849], ["Hf", 0.9487, 0.1734, 0.0142], ["N", 0.0911, 0.3745, 0.0877], ["O", 0.037, 0.8233, 0.0305], ["Hf", 0.3632, 0.262, 0.5432], ["La", 0.985, 0.8445, 0.4873], ["N", 0.8465, 0.2793, 0.1641], ["Hf", 0.1511, 0.6781, 0.7744], ["O", 0.0013, 0.0775, 0.1599], ["O", 0.8318, 0.4145, 0.73], ["Hf", 0.926, 0.1614, 0.3018], ["O", 0.0407, 0.6837, 0.3606], ["O", 0.8226, 0.8723, 0.6102], ["O", 0.8216, 0.1671, 0.4614], ["N", 0.4015, 0.429, 0.6302], ["Hf", 0.7162, 0.9056, 0.2528], ["Hf", 0.1394, 0.9686, 0.0769], ["Hf", 0.5489, 0.1912, 0.8068], ["N", 0.1379, 0.8762, 0.2375], ["Hf", 0.089, 0.1785, 0.5389], ["O", 0.8954, 0.5732, 0.2033], ["O", 0.3912, 0.1826, 0.7132], ["La", 0.4843, 0.7904, 0.415], ["Hf", 0.4866, 0.3657, 0.0475], ["N", 0.3258, 0.4254, 0.1268], ["O", 0.769, 0.5021, 0.9978], ["O", 0.6397, 0.2735, 0.9608], ["O", 0.6083, 0.996, 0.1155], ["O", 0.1367, 0.6382, 0.146], ["La", 0.2408, 0.198, 0.8728], ["La", 0.4427, 0.8537, 0.829], ["N", 0.8032, 0.797, 0.0707], ["Hf", 0.2473, 0.5176, 0.5612], ["N", 0.5226, 0.4939, 0.9167], ["N", 0.591, 0.0138, 0.8409], ["N", 0.0721, 0.0673, 0.9274], ["O", 0.2531, 0.5626, 0.3938], ["O", 0.3867, 0.6731, 0.2436], ["O", 0.4069, 0.972, 0.2789], ["La", 0.928, 0.501, 0.4338], ["Hf", 0.2019, 0.3001, 0.2244], ["Hf", 0.3891, 0.5205, 0.7976], ["Hf", 0.9957, 0.0145, 0.7674], ["O", 0.6247, 0.9552, 0.4071], ["O", 0.0558, 0.2876, 0.3409], ["N", 0.6402, 0.1277, 0.6149], ["La", 0.6371, 0.6399, 0.0935], ["O", 0.6086, 0.5727, 0.6765], ["Hf", 0.9692, 0.7449, 0.1885], ["Hf", 0.7907, 0.2678, 0.6248], ["O", 0.426, 0.2032, 0.9575], ["O", 0.8519, 0.1174, 0.7269], ["O", 0.6229, 0.7591, 0.2681], ["O", 0.5153, 0.5603, 0.4272], ["O", 0.2513, 0.4187, 0.859], ["O", 0.8364, 0.9133, 0.8432], ["O", 0.5259, 0.2743, 0.4609], ["Hf", 0.7087, 0.9846, 0.6963], ["Hf", 0.6999, 0.9236, 0.9719], ["O", 0.2611, 0.1223, 0.4826], ["O", 0.0969, 0.1846, 0.7238], ["O", 0.5926, 0.8343, 0.6649], ["Hf", 0.2339, 0.9973, 0.3429], ["O", 0.0666, 0.0, 0.6075], ["O", 0.7482, 0.0926, 0.269], ["O", 0.3168, 0.9665, 0.0007], ["O", 0.9629, 0.3115, 0.5702], ["Hf", 0.645, 0.1327, 0.4352], ["La", 0.03, 0.3998, 0.7583], ["O", 0.3247, 0.3438, 0.3581], ["O", 0.2884, 0.6463, 0.9029], ["O", 0.522, 0.2126, 0.1732], ["O", 0.5679, 0.7935, 0.9572], ["O", 0.8793, 0.8596, 0.3037], ["Hf", 0.9089, 0.4312, 0.0869], ["N", 0.7904, 0.6565, 0.8109], ["Hf", 0.5751, 0.4468, 0.5498], ["N", 0.2459, 0.1246, 0.1819], ["Hf", 0.9122, 0.7547, 0.9054], ["O", 0.796, 0.0834, 0.0048], ["O", 0.9277, 0.3254, 0.9282], ["O", 0.7396, 0.3949, 0.4968], ["O", 0.3187, 0.6582, 0.6803], ["O", 0.6273, 0.3347, 0.7185], ["Hf", 0.4098, 0.4958, 0.2887], ["Hf", 0.1961, 0.5163, 0.029], ["Hf", 0.2147, 0.7152, 0.2945], ["Hf", 0.7004, 0.4855, 0.83], ["O", 0.0454, 0.823, 0.7804], ["Hf", 0.6917, 0.1846, 0.1137], ["O", 0.0452, 0.5973, 0.9014], ["O", 0.8305, 0.6511, 0.5151], ["O", 0.0496, 0.058, 0.3948], ["O", 0.1949, 0.3387, 0.5669], ["Hf", 0.4144, 0.0649, 0.127], ["O", 0.2741, 0.8361, 0.4294], ["Hf", 0.7331, 0.7095, 0.6505], ["N", 0.0919, 0.574, 0.6389]]}, "structure_after_r2scan": {"lattice_angstrom": [[11.301, -0.044, 0.507], [-0.044, 10.504, 0.249], [0.507, 0.249, 11.747]], "sites_fractional": [["O", 0.5346, 0.4701, 0.1781], ["Hf", 0.9492, 0.2157, 0.0136], ["N", 0.0851, 0.3637, 0.0411], ["O", 0.0277, 0.8261, 0.0314], ["Hf", 0.3653, 0.2109, 0.5648], ["La", 0.9577, 0.8514, 0.4841], ["N", 0.8457, 0.3042, 0.162], ["Hf", 0.1778, 0.6879, 0.7446], ["O", 0.9981, 0.1011, 0.1555], ["O", 0.8307, 0.4416, 0.6836], ["Hf", 0.9159, 0.1769, 0.2944], ["O", 0.0204, 0.6889, 0.3631], ["O", 0.8354, 0.8439, 0.6501], ["O", 0.8358, 0.1396, 0.4658], ["N", 0.4181, 0.3824, 0.6404], ["Hf", 0.7037, 0.9114, 0.2648], ["Hf", 0.1323, 0.979, 0.069], ["Hf", 0.54, 0.1655, 0.7855], ["N", 0.121, 0.8804, 0.2258], ["Hf", 0.0977, 0.1661, 0.5372], ["O", 0.8603, 0.5829, 0.2595], ["O", 0.3849, 0.1183, 0.7157], ["La", 0.4478, 0.789, 0.4023], ["Hf", 0.4836, 0.3877, 0.0252], ["N", 0.3119, 0.4373, 0.1023], ["O", 0.8938, 0.6024, 0.0454], ["O", 0.6693, 0.3621, 0.0149], ["O", 0.6091, 0.0102, 0.1363], ["O", 0.1076, 0.6073, 0.1481], ["La", 0.2464, 0.2027, 0.8672], ["La", 0.4658, 0.8167, 0.8839], ["N", 0.7948, 0.8301, 0.1206], ["Hf", 0.266, 0.5086, 0.5424], ["N", 0.5351, 0.5119, 0.8882], ["N", 0.6027, 0.0121, 0.8681], ["N", 0.0639, 0.0877, 0.9295], ["O", 0.2209, 0.5468, 0.3879], ["O", 0.362, 0.6792, 0.2379], ["O", 0.3945, 0.9651, 0.2652], ["La", 0.9293, 0.5045, 0.4496], ["Hf", 0.1911, 0.299, 0.1938], ["Hf", 0.4212, 0.5218, 0.7641], ["Hf", 0.0046, 0.0165, 0.7765], ["O", 0.599, 0.9542, 0.4202], ["O", 0.0252, 0.3467, 0.2879], ["N", 0.6475, 0.1059, 0.6318], ["La", 0.6791, 0.629, 0.1261], ["O", 0.5878, 0.5645, 0.6413], ["Hf", 0.9487, 0.7627, 0.1934], ["Hf", 0.7964, 0.2569, 0.6264], ["O", 0.441, 0.2316, 0.9271], ["O", 0.8598, 0.1128, 0.7302], ["O", 0.6125, 0.7486, 0.2862], ["O", 0.4524, 0.5344, 0.4262], ["O", 0.2646, 0.4265, 0.8435], ["O", 0.848, 0.906, 0.8692], ["O", 0.5103, 0.2451, 0.4587], ["Hf", 0.7238, 0.9645, 0.7286], ["Hf", 0.7137, 0.937, 0.9986], ["O", 0.2656, 0.0912, 0.4799], ["O", 0.1152, 0.1764, 0.7172], ["O", 0.6129, 0.8065, 0.7242], ["Hf", 0.2211, 0.0022, 0.3234], ["O", 0.0462, 0.9958, 0.6027], ["O", 0.7329, 0.1198, 0.2828], ["O", 0.3179, 0.9653, 0.9962], ["O", 0.9726, 0.303, 0.5628], ["Hf", 0.654, 0.1264, 0.4568], ["La", 0.0253, 0.4044, 0.7433], ["O", 0.2943, 0.3248, 0.315], ["O", 0.3034, 0.663, 0.8686], ["O", 0.5019, 0.2226, 0.1381], ["O", 0.5946, 0.7863, 0.0092], ["O", 0.8676, 0.8904, 0.3161], ["Hf", 0.9521, 0.4633, 0.1531], ["N", 0.8009, 0.6271, 0.8326], ["Hf", 0.5581, 0.4373, 0.5268], ["N", 0.2445, 0.1194, 0.16], ["Hf", 0.9318, 0.7241, 0.9083], ["O", 0.7884, 0.1192, 0.0149], ["O", 0.8859, 0.3443, 0.8961], ["O", 0.7177, 0.3524, 0.4934], ["O", 0.3407, 0.6491, 0.6447], ["O", 0.6635, 0.3027, 0.7615], ["Hf", 0.3808, 0.4891, 0.2683], ["Hf", 0.1954, 0.5201, 0.9943], ["Hf", 0.1871, 0.7075, 0.2853], ["Hf", 0.7335, 0.4394, 0.8564], ["O", 0.0677, 0.8303, 0.7844], ["Hf", 0.6854, 0.2097, 0.1295], ["O", 0.0721, 0.5942, 0.8702], ["O", 0.821, 0.6594, 0.5199], ["O", 0.0665, 0.1052, 0.3755], ["O", 0.2173, 0.3225, 0.5541], ["Hf", 0.4169, 0.0577, 0.1151], ["O", 0.2369, 0.8283, 0.4109], ["Hf", 0.7376, 0.6738, 0.6752], ["N", 0.1149, 0.5751, 0.6268]]}, "run_times": ["r²SCAN and HSE06 on the channel's crystal in our DFT code (8 atoms): 8 s on 16 vCPUs (Intel Xeon).", "melt, quench and vibrations of the glass with PET-MAD, 6 runs (98 atoms): 1,783 to 2,175 s each on 4 vCPUs (AMD EPYC).", "r²SCAN relaxation of the glass in our DFT code, 6 runs (98 atoms): 280 to 659 s each on 16 vCPUs (AMD EPYC, Intel Xeon).", "levels of the glass in our DFT code, once with HSE06 and twice with dielectric-dependent PBE0, 6 runs (98 atoms): 668 to 1,405 s each on 16 vCPUs (AMD EPYC, Intel Xeon).", "melt and quench of the insulator on the channel with PET-MAD, 10 runs (274 atoms): 1,277 to 2,899 s each on 16 vCPUs (AMD EPYC).", "r²SCAN relaxation of the stack in our DFT code, 10 runs (370 atoms): 274 to 670 s each on 16 vCPUs (AMD EPYC, Intel Xeon)."]}